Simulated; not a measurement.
{"formula": "Cs3YSc2Te6", "space_group": "C2/m", "property": "Bader charges", "method": {"name": "r²SCAN+rVV10, with Bader's analysis of the density", "program": "our DFT code", "known_error": "In our tests on over 100 crystals, our DFT code's and VASP's mean charges of an element differed by 0.01 e in the median, and by about 0.3 e at most, in perchlorates, where our DFT code's match a calculation with all the electrons."}, "notes": ["A Bader charge is not an oxidation state: in a salt it's usually smaller, and in an alloy it also counts how the atoms share the space.", "Our own script averages the atoms' charges, and gives any maximum of the density on a bond between two like atoms of a non-metal or metalloid to those atoms.", "The values leave out spin–orbit coupling.", "The remaining notes are on the crystal's structure and ground state.", "The gap in r²SCAN+rVV10 is typically 20 to 30% too narrow, by our tests.", "With spin–orbit coupling a gap in r²SCAN+rVV10 is usually too narrow, so it needn't be nearer the real one than the gap without."], "values": {"mean_charges_e": {"Cs": 0.75, "Y": 1.87, "Sc": 1.73, "Te": -1.26}, "mean_basin_volumes_Å3": {"Cs": 38.8, "Y": 16.6, "Sc": 12.2, "Te": 47.0}}, "structure": {"cell": {"a": 7.588, "b": 13.14, "c": 9.167, "beta": 106.03}, "sites": [["Cs", "2a", 0, 0, 0], ["Cs", "4g", 0, 0.3377, 0], ["Y", "2d", 0, 0.5, 0.5], ["Sc", "4h", 0, 0.1671, 0.5], ["Te", "4i", 0.2163, 0, 0.6838], ["Te", "8j", 0.2344, 0.3275, 0.6858]], "relaxed_in": "r²SCAN+rVV10", "starting_structure": "a calculated one from the Alexandria database"}, "ground_state": {"method": "r²SCAN+rVV10", "program": "our DFT code", "energy_above_hull_meV_per_atom": 7, "magnetic_order": "none"}, "run_times": {"this_property": ["Our DFT code, r²SCAN+rVV10 single point with Bader charges (12 atoms, 100 k-points): 15 s on 16 vCPUs (Intel Xeon)."]}}